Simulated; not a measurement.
{"formula": "Na2AcOsO6", "space_group": "P2_1/c", "property": "Bader charges", "method": {"name": "r²SCAN, with Bader's analysis of the density", "program": "our DFT code", "known_error": "In our tests on over 100 crystals, our DFT code's and VASP's mean charges of an element differed by 0.01 e in the median, and by about 0.3 e at most, in perchlorates, where our DFT code's match a calculation with all the electrons."}, "notes": ["A Bader charge is not an oxidation state: in a salt it's usually smaller, and in an alloy it also counts how the atoms share the space.", "Our own script averages the atoms' charges, and gives any maximum of the density on a bond between two like atoms of a non-metal or metalloid to those atoms.", "Electrons between the atoms, as in an electride, count as an atom's unless the density has a maximum there.", "The values leave out spin–orbit coupling.", "The remaining notes are on the crystal's structure and ground state.", "Without a U, r²SCAN can turn an insulating oxide or halide with moments into a metal.", "The magnetic orders were compared without spin–orbit coupling, which is strong on Os, and can change which is lowest.", "r²SCAN can give a metal moments that are too large, or that the real one lacks, and can choose the wrong order."], "caution": "The crystal's structure or ground state is in some doubt; see the notes after the results.", "values": {"mean_charges_e": {"Na": 0.88, "Ac": 2.31, "Os": 2.81, "O": -1.15}, "mean_basin_volumes_Å3": {"Na": 8.4, "Ac": 22.4, "Os": 9.4, "O": 15.0}}, "structure": {"cell": {"a": 5.649, "b": 5.979, "c": 9.938, "beta": 124.25}, "sites": [["Na", "4e", 0.2279, 0.0411, 0.7311], ["Ac", "2a", 0, 0, 0], ["Os", "2d", 0.5, 0, 0.5], ["O", "4e", 0.1783, 0.1556, 0.4617], ["O", "4e", 0.2789, 0.7384, 0.4213], ["O", "4e", 0.3947, 0.0734, 0.2874]], "relaxed_in": "r²SCAN", "starting_structure": "a calculated one from the Alexandria database"}, "ground_state": {"method": "r²SCAN", "program": "our DFT code", "energy_above_hull_meV_per_atom": 63, "magnetic_order": "ferromagnetic", "kind_of_order_is_decided_in_this_method": false}, "notes_on_the_results": {"notes": ["The remaining notes are on the crystal's structure and ground state.", "The magnetic order is undecided, since the lowest states are too close to rank with confidence."]}, "run_times": {"this_property": ["Our DFT code, r²SCAN single point with Bader charges (20 atoms, 336 k-points, spin-polarised): 2.3 min on 16 vCPUs (Intel Xeon)."]}}